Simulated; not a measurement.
{"formula": "Sr3V2O3S4", "space_group": "P6_3", "property": "relaxed structure and formation energy", "method": {"name": "r²SCAN", "program": "dft", "known_error": "On compounds other than oxides and halides in our tests, it missed measured formation enthalpies by 0.06 eV per atom and volumes by 1.6% on average. Its competing phases and elements may have used one too. Put on one zero, their energies agreed within 0.13 meV per atom in nine of ten, but about one magnetic run in fifty ended in another state."}, "notes": ["A learned potential took the relaxation's first steps, and DFT finished it. No distortion of lower symmetry was looked for, except any that an order of spins or orbitals brings, so the crystal may be unstable against one.", "The hull is built from a list of measured and predicted phases of these elements, in the same method. Most of those were relaxed by a learned potential and then loosely by DFT, which in a few left the potential's cell as it was.", "In our tests the cohesive energies of 22 transition metals missed by 0.4 eV per atom on average, and a compound carries its elements' errors in proportion.", "A label such as V1 counts that element's sites, in the structure's order.", "Our list of phases has no other structure of this formula, so none was compared.", "r²SCAN can choose the wrong magnetic order, or give one to a crystal that really has none."], "caution": "Some of these results are doubtful; see the notes after them.", "structure": {"cell": {"a": 9.676, "c": 5.894}, "sites": [["Sr", "6c", 0.0643, 0.378, 0], ["V", "2a", 0, 0, 0.2733], ["V", "2b", "1/3", "2/3", 0.6319], ["O", "6c", 0.1491, 0.6109, 0.7332], ["S", "2b", "1/3", "2/3", 0.256], ["S", "6c", 0.0357, 0.2198, 0.5238]], "relaxed_in": "r²SCAN", "before_relaxation": {"source": "a guess, made by putting other elements into another crystal's structure, and relaxing or resizing it with learned potentials", "space_group": "P6_3", "cell": {"a": 9.78, "c": 5.812}, "sites": [["Sr", "6c", 0.0609, 0.3747, 0], ["V", "2a", 0, 0, 0.269], ["V", "2b", "1/3", "2/3", 0.6312], ["O", "6c", 0.1485, 0.6084, 0.7325], ["S", "2b", "1/3", "2/3", 0.2518], ["S", "6c", 0.034, 0.218, 0.5199]]}}, "values": {"formation_energy_eV_per_atom": -2.387, "energy_above_hull_meV_per_atom": 0, "cohesive_energy_eV_per_atom": 5.31, "band_gap_eV": 0.27, "gap_is_direct": false, "least_direct_gap_eV": 0.32, "density_g_per_cm3": 3.76, "volume_Å3_per_atom": 19.91, "magnetic_order": "ferromagnetic", "kind_of_order_is_decided_in_this_method": false, "net_moment_μB_per_formula_unit": 2.0, "dimensions_of_bonding": 3, "is_polar": true, "nearest_neighbours_Å": {"V–O": 1.69, "V–S": 2.22, "Sr–O": 2.52}, "neighbours": {"Sr": "3 O (1 at 2.52, 1 at 2.53 and 1 at 3.14 Å, the nearest two 102° apart) and 5 S at 2.94 to 3.40 Å [1 more S at 3.92 Å]", "V1": "6 S (3 at 2.46 and 3 at 2.47 Å) and 2 V at 2.95 Å [VS₆ octahedron]", "V2": "3 O at 1.69 Å and 1 S at 2.22 Å [VO₃S tetrahedron]", "O": "1 V at 1.69 Å and 3 Sr (1 at 2.52, 1 at 2.53 and 1 at 3.14 Å)", "S1": "1 V at 2.22 Å and 3 Sr at 3.10 Å", "S2": "2 V at 2.46 and 2.47 Å (73° apart) and 4 Sr at 2.94 to 3.40 Å"}, "shortest_distances_of_other_pairs_Å": {"Sr–V": 3.47}, "lowest_mixture_of_other_formulas": [{"formula": "SrS", "space_group": "Fm-3m", "share_of_atoms": 0.345, "formation_energy_eV_per_atom": -2.464, "structure_is_from": "the Materials Project"}, {"formula": "Sr6V9O2S22", "space_group": "R-3", "share_of_atoms": 0.285, "formation_energy_eV_per_atom": -1.634, "structure_is_from": "OQMD"}, {"formula": "V4O7", "space_group": "P-1", "share_of_atoms": 0.185, "formation_energy_eV_per_atom": -2.674, "structure_is_from": "the Materials Project"}, {"formula": "Sr2V2O7", "space_group": "P-1", "share_of_atoms": 0.185, "formation_energy_eV_per_atom": -3.033, "structure_is_from": "the Materials Project"}], "energy_above_that_mixture_meV_per_atom": -15}, "notes_on_the_results": {"notes": ["Through its 3 O and 5 S, Sr shares faces with 2 Sr and 2 V, edges with 4 Sr and 1 V, and corners with 6 Sr and 4 V. Through its 6 S, V1 shares faces with 6 Sr and 2 V, and corners with 6 Sr. Through its 3 O and 1 S, V2 shares edges with 3 Sr, and corners with 6 Sr.", "The formation energy is relative to fcc Sr (ferromagnetic in r²SCAN, unlike the real metal; the moments lower that metal by about 8 meV per Sr atom), bcc V, O₂ molecules and orthorhombic S₈.", "The relaxed crystal is itself among the listed phases, one built by analogy with a form of Ba₃V₂O₃S₄.", "The magnetic order is undecided, since the lowest states are too close to rank with confidence.", "A distortion to a lower symmetry shifts atoms by up to 0.01 Å, which is averaged out in the structure that is given.", "The band gap is indirect, from a point near k = (0.29, 0.34, 0.42) to a point near k = (0.5, 0, 0.25). At their nearest, the two edges' k-points lie 0.26 Å⁻¹ apart. Both edges of the gap belong to the majority spin. The least direct gap within one spin lies at a point near k = (0.5, 0, 0.37). Here k is in the reciprocal axes of the conventional cell.", "Without a U, the gap in r²SCAN of a compound with moments on an open d shell can be several times too narrow."]}, "run_times": {"relaxation_and_ground_state": ["The learned potential PET-OMat, first guess at the structure, which DFT may not use (24 atoms): 16 s on 4 vCPUs (AMD EPYC).", "r²SCAN single point, 2 runs (24 atoms, spin-polarised): 88 s (45 k-points, light settings) and 1.9 min (36 k-points) on 4 vCPUs (AMD EPYC).", "r²SCAN single point, 5 runs (spin-polarised): from 35 s (24 atoms, 112 k-points, light settings) to 77 s (48 atoms, 4×4×4 k-mesh, light settings) on 16 vCPUs (AMD EPYC), summing to 4.6 min.", "r²SCAN relaxation (24 atoms, 112 k-points, spin-polarised, 8 steps): 4.9 min on 16 vCPUs (AMD EPYC).", "r²SCAN single point, 19 runs: from 12 s (24 atoms, 112 k-points, light settings) to 4.0 min (48 atoms, 64 k-points, spin-polarised, light settings) on 16 vCPUs (AMD EPYC), summing to 32 min.", "r²SCAN relaxation, 4 runs (spin-polarised): from 74 s to 2.9 min (both of those: 48 atoms, 24 k-points, 5 steps) on 16 vCPUs (AMD EPYC), summing to 7.8 min.", "r²SCAN single point with band energies, 2 runs (24 atoms, 96 k-points, spin-polarised): 87 s (bands at 38 k-points) and 2.3 min (bands at 103 k-points) on 16 vCPUs (AMD EPYC).", "Together these used 15 vCPU-hours."]}}